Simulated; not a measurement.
{"formula": "YPd2Ge", "space_group": "Pnma", "property": "surface energy and work function", "of": {"face": "(0 1 0)", "terminations": ["YGe, with Pd at 1.40 Å beneath it as cut", "Pd, with Pd at 0.73 Å beneath it as cut"]}, "method": {"name": "r²SCAN on a slab", "program": "dft", "known_error": "In our r²SCAN tests, work functions were 0.2 eV too low on average and up to 0.7 (37 faces of 16 crystals), and five elements' mean surface energies within 21% of measurement; compounds' are untested."}, "notes": ["The surface stress is rough: in our test on one face of a metal, it went from 0.8 to 1.9 N/m with the mesh and the thickness.", "The cut breaks 19.4 Y–Pd (3.03 to 3.21 Å), 14.5 Pd–Ge (2.52 to 2.65 Å) and 4.8 Pd–Pd (2.80 Å) bonds per nm², for the two new faces together.", "The slab's two sides differ, so its energy and stress are their means, and any pair of numbers is in the order of the terminations.", "The slab is bare and stoichiometric. A learned potential (PET-OMat) chose its cut and starting positions, from which r²SCAN relaxed it, with its middle held. A reconstruction may have been missed, and no other thickness was tried."], "values": {"mean_surface_energy_J_per_m2": 1.53, "work_function_eV": [3.59, 4.12], "mean_tensile_surface_stress_averaged_over_directions_N_per_m": 1.0, "outer_atoms_move_out_from_slab_middle_A": [{"Y": -0.19, "Ge": 0.03}, {"Pd": -0.21}]}, "structure": {"cell": {"a": 7.395, "b": 7.067, "c": 5.577}, "sites": [["Y", "4c", 0.0295, 0.25, 0.1457], ["Pd", "8d", 0.1808, 0.0519, 0.5881], ["Ge", "4c", 0.3791, 0.25, 0.8551]], "relaxed_in": "r²SCAN", "starting_structure": "a calculated one from the Materials Project", "slab": {"atoms": 32, "thickness_A": 14.1, "surface_cell": {"a": 5.58, "b": 7.39, "gamma": 90.0}}}, "ground_state": {"method": "r²SCAN", "program": "dft", "energy_above_hull_meV_per_atom": 0, "magnetic_order": "none"}, "notes_on_the_results": {"notes": ["Another cut of this face gives 1.54 J/m², as the mean of its two sides."]}, "run_times": {"this_property": ["The learned potential PET-OMat, first guess at the structure, which DFT may not use (16 atoms): 10 s on 4 vCPUs (Intel Xeon).", "The learned potential PET-OMat, screening and relaxations of candidate slabs, 3 runs (at most 112 atoms): from 62 s (1 face) to 4.0 min (12 faces) on 16 vCPUs (AMD EPYC), summing to 6.4 min.", "r²SCAN relaxation in a fixed cell, 4 runs (cell with vacuum): from 47 s (32 atoms, 42 k-points, 5 steps) to 3.2 min (64 atoms, 20 k-points, 6 steps) on 16 vCPUs (AMD EPYC), summing to 6.2 min.", "r²SCAN single point, 8 runs: from 29 s (16 atoms, 720 k-points) to 2.7 min (64 atoms, 40 k-points, cell with vacuum) on 16 vCPUs (AMD EPYC), summing to 8.7 min.", "Together these used 5.7 vCPU-hours.", "These runs were for 4 cuts of its faces together."]}}